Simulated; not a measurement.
{"formula": "Nb3Mn8Zn", "space_group": "Cm", "property": "relaxed structure and formation energy", "method": {"name": "r²SCAN", "program": "dft", "known_error": "On magnetic metals in our tests, it missed measured formation enthalpies by 0.08 eV per atom and volumes by 2% on average. Its competing phases and elements may have used any of our builds. Put on one zero, their energies agreed within 0.13 meV per atom in nine of ten, but about one magnetic run in fifty ended in another state."}, "notes": ["A learned potential took the relaxation's first steps, and DFT finished it. No distortion of lower symmetry was looked for, except any that an order of spins or orbitals brings, so the crystal may be unstable against one.", "In our tests the cohesive energies of 22 transition metals missed by 0.4 eV per atom on average, and a compound carries its elements' errors in proportion.", "The states at the Fermi level are averaged over about 0.1 eV.", "A label such as Nb1 counts that element's sites, in the structure's order.", "The formation energy is relative to bcc Nb, antiferromagnetic δ-Mn (lower in r²SCAN than its usual form) and hcp Zn.", "Our list of phases has no other structure of this formula, so none was compared.", "r²SCAN can give a metal moments that are too large, or that the real one lacks, and can choose the wrong order.", "r²SCAN's large moments on Mn made several metals' volumes over 5% too large in our tests."], "caution": "Some of these results are doubtful; see the notes after them.", "structure": {"cell": {"a": 8.385, "b": 5.074, "c": 8.566, "beta": 108.18}, "sites": [["Nb", "2a", 0, 0, 0], ["Nb", "2a", 0.1225, 0, 0.3756], ["Nb", "2a", 0.4931, 0, 0.5043], ["Mn", "2a", 0.0402, 0, 0.681], ["Mn", "2a", 0.3085, 0, 0.9332], ["Mn", "2a", 0.5429, 0, 0.1838], ["Mn", "2a", 0.7994, 0, 0.4354], ["Mn", "4b", 0.2944, 0.2493, 0.6924], ["Mn", "4b", 0.2963, 0.2511, 0.1895], ["Zn", "2a", 0.6207, 0, 0.8794]], "relaxed_in": "r²SCAN", "before_relaxation": {"source": "a calculated one from the Alexandria database", "space_group": "R3m", "cell": {"a": 4.796, "c": 23.539}, "sites": [["Nb", "3a", 0, 0, 0], ["Nb", "3a", 0, 0, 0.127], ["Nb", "3a", 0, 0, 0.5058], ["Mn", "3a", 0, 0, 0.3151], ["Mn", "3a", 0, 0, 0.8148], ["Mn", "9b", 0.1672, 0.8328, 0.8988], ["Mn", "9b", 0.168, 0.832, 0.3975], ["Zn", "3a", 0, 0, 0.628]]}}, "values": {"formation_energy_eV_per_atom": 0.039, "energy_above_hull_meV_per_atom": 104, "cohesive_energy_eV_per_atom": 3.84, "band_gap_eV": 0.0, "states_at_fermi_level_per_eV_per_atom": 0.72, "unenhanced_sommerfeld_coefficient_mJ_per_K2_per_mol_of_atoms": 1.71, "density_g_per_cm3": 7.52, "volume_Å3_per_atom": 14.43, "magnetic_order": "ferrimagnetic", "kind_of_order_is_decided_in_this_method": false, "net_moment_μB_per_formula_unit": 0.89, "dimensions_of_bonding": 3, "is_polar": true, "nearest_neighbours_Å": {"Mn–Mn": 2.39, "Nb–Mn": 2.78, "Mn–Zn": 2.79}, "neighbours": {"Nb1": "12 Mn at 2.81 to 2.98 Å, 3 Zn (1 at 3.02 and 2 at 3.03 Å) and 1 Nb at 3.06 Å", "Nb2": "12 Mn at 2.78 to 2.98 Å and 4 Nb (1 at 2.95, 1 at 3.06 and 2 at 3.09 Å)", "Nb3": "12 Mn at 2.81 to 2.97 Å, 3 Nb (1 at 2.95 and 2 at 3.09 Å) and 1 Zn at 3.05 Å", "Mn1 and Mn5": "6 Mn at 2.39 to 2.59 Å, 4 Nb at 2.84 to 2.95 Å and 2 Zn at 2.79 to 3.01 Å [icosahedron]", "Mn2": "6 Mn at 2.39 to 2.59 Å, 3 Zn (1 at 2.80 and 2 at 2.95 Å) and 3 Nb (1 at 2.82 and 2 at 2.96 Å) [icosahedron]", "Mn3": "6 Mn at 2.42 to 2.52 Å, 1 Zn at 2.88 Å and 5 Nb (1 at 2.90, 2 at 2.95 and 2 at 2.98 Å) [icosahedron]", "Mn4": "6 Mn at 2.42 to 2.55 Å and 6 Nb at 2.81 to 2.97 Å [icosahedron]", "Mn6": "6 Mn at 2.44 to 2.57 Å, 5 Nb at 2.78 to 2.98 Å and 1 Zn at 2.89 Å [icosahedron]", "Zn": "12 Mn at 2.79 to 3.01 Å and 4 Nb (1 at 3.02, 2 at 3.03 and 1 at 3.05 Å)"}, "lowest_mixture_of_other_formulas": [{"formula": "NbMn2", "space_group": "P6_3/mmc", "share_of_atoms": 0.75, "formation_energy_eV_per_atom": -0.055, "structure_is_from": "the Materials Project"}, {"formula": "Mn2Zn", "space_group": "I4/mmm", "share_of_atoms": 0.25, "formation_energy_eV_per_atom": -0.093, "structure_is_from": "our own calculations"}], "energy_above_that_mixture_meV_per_atom": 104}, "notes_on_the_results": {"notes": ["The hull is built from a list of measured and predicted phases of these elements, in the same method. Most of those were relaxed by a learned potential and then loosely by DFT, which in a few left the potential's cell as it was. Where a further search of such a phase's structure and magnetic order ended lower and lowers the hull, that result counts.", "The crystal's relaxation began in space group R3m with 12 atoms in the primitive cell, and didn't keep that symmetry.", "The magnetic order is undecided, since the lowest states are too close to rank with confidence."]}, "run_times": {"relaxation_and_ground_state": ["The learned potential PET-OMat, first guess at the structure, which DFT may not use (12 atoms): 9 s on 4 vCPUs (AMD EPYC).", "r²SCAN single point, 4 runs (12 atoms, spin-polarised): from 1.7 min (196 k-points, light settings) to 3.2 min (242 k-points, light settings) on 4 vCPUs (Intel Xeon), summing to 9.5 min.", "r²SCAN single point, 3 runs (12 atoms, spin-polarised, light settings): from 1.9 min (256 k-points) to 3.8 min (242 k-points) on 16 vCPUs, summing to 9.4 min.", "r²SCAN relaxation, 8 runs (spin-polarised): from 50 s (12 atoms, 256 k-points, 8 steps) to 5.5 min (24 atoms, 120 k-points, 7 steps) on 16 vCPUs (Intel Xeon), summing to 20 min.", "r²SCAN single point, 19 runs (12 atoms, light settings): from 22 s (242 k-points) to 77 s (196 k-points, spin-polarised) on 4 vCPUs (Intel Xeon), summing to 15 min.", "r²SCAN single point, 53 runs (spin-polarised): from 15 s (12 atoms, 242 k-points, light settings) to 5.9 min (24 atoms, 250 k-points) on 16 vCPUs, summing to 45 min.", "r²SCAN single point, with its SCF unconverged (12 atoms, 256 k-points, spin-polarised, light settings): 11 min on 4 vCPUs (Intel Xeon).", "r²SCAN single point with band energies (12 atoms, 500 k-points, bands at 369 k-points, spin-polarised): 79 s on 16 vCPUs (Intel Xeon).", "Together these used 23 vCPU-hours."]}}